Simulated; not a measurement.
{"formula": "Ta6MoFe5", "space_group": "Cmmm", "property": "plasma frequency and Fermi velocity", "method": {"name": "r²SCAN", "program": "The DFT code and BoltzTraP2 26.3.1", "known_error": "In our tests on 28 metals, its plasma frequencies missed the measured ones by 13% in the median and were mostly too high, most of all in the magnets Fe and FeSn, at 1.7 and 2.6 times the measured."}, "notes": ["BoltzTraP2 interpolated the bands from 10256 irreducible k-points. The sums over the Fermi surface are at 300 K, without spin–orbit coupling. The plasma frequency is Drude's, unscreened. All electrons are taken to have one mean free path λ, which isn't calculated. Correlations that make electrons heavier are left out.", "These are the figures of the magnetic order that is given, and can change much with that order.", "The remaining notes are on the crystal's structure and ground state.", "r²SCAN puts the magnetic metals Cr, Fe and Co too low in energy beside many of their compounds, so one that has been made can seem unstable, most of all where that element is among its competing phases.", "r²SCAN can give a metal moments that are too large, or that the real one lacks, and can choose the wrong order."], "caution": "The crystal's structure or ground state is in some doubt; see the notes after the results.", "values": {"plasma_frequency_eV": 3.5, "rms_fermi_velocity_1e5_m_per_s": 3.2, "resistivity_times_mean_free_path_1e-16_ohm_m2": 14.1, "lowest_plasma_frequency_eV": 3.16, "highest_plasma_frequency_eV": 3.76, "resistivity_times_mean_free_path_along_best_axis_1e-16_ohm_m2": 12.6, "resistivity_times_mean_free_path_along_worst_axis_1e-16_ohm_m2": 17.1, "spin_polarisation_of_current_percent": 21}, "structure": {"cell": {"a": 4.392, "b": 13.154, "c": 6.121}, "sites": [["Ta", "4k", 0, 0, 0.255], ["Ta", "8n", 0, 0.3318, 0.2522], ["Mo", "2b", 0.5, 0, 0], ["Fe", "2c", 0.5, 0, 0.5], ["Fe", "4i", 0, 0.1685, 0], ["Fe", "4j", 0, 0.1676, 0.5]], "relaxed_in": "r²SCAN", "starting_structure": "a calculated one from the Alexandria database"}, "ground_state": {"method": "r²SCAN", "program": "dft", "energy_above_hull_meV_per_atom": 61, "magnetic_order": "ferrimagnetic", "kind_of_order_is_decided_in_this_method": false}, "notes_on_the_results": {"notes": ["The plasma frequency is 3.76 eV along a, 3.57 along c and 3.16 along b, with a root mean square of 3.50.", "The resistivity times λ is 12.6 × 10⁻¹⁶ Ω m² along a, 13.3 along c and 17.1 along b, with a harmonic mean of 14.1.", "The mean plasma frequency is 2.72 eV for the majority spin and 2.21 eV for the minority spin, which add in squares. In these sums the two spins have 0.41 and 0.27 states per eV and atom, with root-mean-square velocities of 3.19 and 3.22 × 10⁵ m/s. With one relaxation time, the current's spin polarisation is 21%, in favour of the majority spin.", "The remaining notes are on the crystal's structure and ground state.", "The magnetic order is undecided, since the lowest states are too close to rank with confidence."]}, "run_times": {"this_property": ["r²SCAN single point with band energies, 41 runs (12 atoms, 480 k-points, spin-polarised): from 25 s (bands at 320 k-points) to 2.4 min (bands at 489 k-points) on 16 vCPUs, summing to 39 min.", "BoltzTraP2, band interpolation and Boltzmann transport, 4 runs (12 atoms): from 5 s (17 bands, 88 irreducible k-points) to 12 s (18 bands, 1,296 irreducible k-points) on 4 vCPUs (Intel Xeon), summing to 32 s.", "BoltzTraP2, band interpolation and Boltzmann transport, 2 runs (12 atoms, 18 bands): 59 s (3,702 irreducible k-points) and 6.5 min (10,256 irreducible k-points) on 32 vCPUs.", "Together these used 14 vCPU-hours."]}}